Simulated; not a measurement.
{"formula": "Mg5VO6", "space_group": "C2/m", "property": "lattice thermal conductivity", "of": {"temperature_K": 600}, "method": {"name": "the phonons' Boltzmann equation with three-phonon, four-phonon and isotope scattering but none by spins, and wave-like tunnelling between branches, on forces from r²SCAN+U", "program": "The DFT code, phono3py 4.13 and FourPhonon 1.3, with our own scripts for the force constants", "known_error": "In our test of r²SCAN near 300 K on 44 crystals that are bonded in three dimensions, it lay typically 13% above single crystals' measured values and 50% above polycrystals', and one in ten was off by a factor of 2. None of those was a metal or a magnet, or held hydrogen."}, "notes": ["The crystal is taken as perfectly ordered, and any mixing of its elements on one kind of site, as in a solid solution, would usually lower the conductivity, and greatly if their masses differ widely.", "The conductivity is a mean over directions, for the perfect lattice as it is at 0 K, whether or not that survives to this temperature.", "The force constants were fitted to the forces in 58 randomly displaced supercells, with Born charges found by perturbation theory with PBEsol+U, on the crystal as relaxed in that, with a U of 2.4 eV on V.", "The forces are those of the antiferromagnetic state that was calculated, at 0 K. Heat that the spins carry is left out, and so is their scattering of phonons. That scattering would lower the lattice's part, above all where the spins are disordered. In our test at 300 K, MnF₂, MnO and MnTe, and NiO and Fe₂O₃ with a U, came out at 0.7 to 1.4 times their measured conductivities, but Cr₂O₃ at 3.4 times.", "The strongest bonds set the cubic forces' share, which says little of a loosely held atom.", "The carriers' medians are weighted by the heat that each mode carries, and that of the free path needn't be the product of the other two. These medians follow whichever modes still carry the heat, so more scattering can raise them.", "Branches are counted from the lowest at each wavevector.", "The phonons' mesh has 810 wavevectors, and a listed mode's share of the heat is that of all its equivalent wavevectors together. The modes nearest Γ also stand for the longer waves that the mesh misses, so their shares, and those of the lowest frequencies, depend on the mesh.", "Tunnelling between branches is in the conductivity, and is left out of the shares of the heat and of the medians.", "The grains' walls are taken to scatter every phonon. The values by axis within one grain have the bulk crystal's tunnelling.", "This cell is nearly made up of copies of a smaller one, whose branches it folds together, so tunnelling's share isn't settled. In our test, on structures that a learned potential relaxed and with its forces, practically pure MgO, Si and AlN in cells of 16 to 64 atoms got 11 to 25% less conductivity than in their own cells, and up to 22% of it counted as tunnelling, against under 1%.", "An element's sites are numbered in the order in which the structure lists them.", "The heat capacity and the diffusivity too are the vibrations' alone.", "Wavevectors q are in the reciprocal axes of the conventional cell.", "The remaining notes are on the crystal's structure and ground state.", "In our tests on oxides, the gap in r²SCAN with a U missed measured ones by 0.5 eV on average, and was about as often too wide as too narrow.", "r²SCAN+U can choose the wrong magnetic order, or give one to a crystal that really has none."], "caution": "The crystal's structure or ground state is in some doubt; see the notes after the results.", "structure": {"cell": {"a": 5.18, "b": 8.975, "c": 5.178, "beta": 109.46}, "sites": [["Mg", "2a", 0, 0, 0], ["Mg", "4g", 0, 0.3336, 0], ["Mg", "4h", 0, 0.1669, 0.5], ["V", "2d", 0, 0.5, 0.5], ["O", "4i", 0.2454, 0, 0.755], ["O", "8j", 0.2457, 0.1698, 0.2471]], "relaxed_in": "r²SCAN+U (U = 1 eV on V)", "starting_structure": "a calculated one from the Alexandria database"}, "values": {"conductivity_W_per_m_K": 14, "conductivity_by_axis_W_per_m_K": {"a": 14, "b": 13, "c": 14}, "principal_conductivities_W_per_m_K": [13, 14, 15], "isotopically_pure_conductivity_W_per_m_K": 14, "conductivity_in_100_nm_grains_W_per_m_K": 9.6, "conductivity_by_axis_within_one_100_nm_grain_W_per_m_K": {"a": 10, "b": 8.9, "c": 9.9}, "frequency_below_which_heat_is_carried_in_100_nm_grains_cm-1": {"50%": 188, "90%": 355}, "percent_of_heat_by_the_lowest_three_branches_in_100_nm_grains": 66, "lattice_thermal_diffusivity_mm2_per_s": 3.4, "isochoric_heat_capacity_MJ_per_m3_K": 4.05, "heat_carriers": {"median_free_path_nm": 24, "median_speed_km_per_s": 5.4, "median_lifetime_ps": 4.1, "percent_of_heat_capacity_that_carries_half_the_heat": 0.98}, "frequency_below_which_heat_is_carried_cm-1": {"50%": 146, "90%": 330}, "percent_of_heat_by_frequency_cm-1": {"0 to 50": 5, "50 to 100": 32, "100 to 150": 14, "150 to 200": 16, "200 to 250": 12, "250 to 300": 6, "300 to 350": 8, "350 to 400": 3, "over 400": 5}, "percent_of_heat_by_branch": {"1": 16, "2": 39, "3": 21, "4": 3, "5": 2, "6": 1, "7 to 36": 18}, "modes_that_carry_the_most_heat": [{"branch": 2, "at": "q = (0, 1/5, 0)", "equivalent_wavevectors": 2, "frequency_cm-1": 42, "speed_km_per_s": 5.7, "lifetime_ps": 93, "percent_of_heat": 4.0}, {"branch": 1, "at": "q = (1/9, 0, −1/9)", "equivalent_wavevectors": 2, "frequency_cm-1": 51, "speed_km_per_s": 5.8, "lifetime_ps": 84, "percent_of_heat": 3.6}, {"branch": 2, "at": "q = (1/9, 0, −1/9)", "equivalent_wavevectors": 2, "frequency_cm-1": 51, "speed_km_per_s": 5.8, "lifetime_ps": 80, "percent_of_heat": 3.5}, {"branch": 3, "at": "q = (0, 0, 1/9)", "equivalent_wavevectors": 2, "frequency_cm-1": 72, "speed_km_per_s": 9.3, "lifetime_ps": 28, "percent_of_heat": 3.0}, {"branch": 2, "at": "q = (1/9, 1/5, 0)", "equivalent_wavevectors": 4, "frequency_cm-1": 61, "speed_km_per_s": 5.7, "lifetime_ps": 42, "percent_of_heat": 3.0}, {"branch": 3, "at": "q = (1/9, 0, 0)", "equivalent_wavevectors": 2, "frequency_cm-1": 71, "speed_km_per_s": 9.3, "lifetime_ps": 25, "percent_of_heat": 2.7}, {"branch": 2, "at": "q = (0, 1/5, 1/9)", "equivalent_wavevectors": 4, "frequency_cm-1": 62, "speed_km_per_s": 5.8, "lifetime_ps": 29, "percent_of_heat": 2.1}, {"branch": 3, "at": "q = (0, 1/5, 0)", "equivalent_wavevectors": 2, "frequency_cm-1": 69, "speed_km_per_s": 9.2, "lifetime_ps": 14, "percent_of_heat": 1.6}], "heat_capacity_weighted_anharmonic_linewidth_percent_of_frequency": 1.9, "cubic_forces_at_classical_thermal_displacements_percent_of_harmonic": 18, "four_phonon_percent_of_heat_carrying_phonons_scattering": 13, "tunnelling_percent_of_conductivity": null}, "ground_state": {"method": "r²SCAN+U", "program": "dft", "energy_above_hull_meV_per_atom": 10, "magnetic_order": "antiferromagnetic"}, "notes_on_the_results": {"notes": ["The direction of the lowest principal value lies along b.", "The conductivity would be 19% higher without four-phonon scattering, and unchanged in the relaxation-time approximation.", "Our own correction for the longest sound waves, which phono3py's mesh samples poorly, gives 12% of the conductivity.", "Tunnelling isn't calculated again for the mean values without four-phonon scattering, with one isotope of each element and in grains, but is held at 1.1 W/(m K).", "By the fitted force constants, the lowest optical mode at Γ is 269 cm⁻¹, moving the atoms mostly along a, with 73% of its kinetic energy on Mg (43% on Mg2 and 18% on Mg3) and 26% on V; and the lowest mode of the waves that double the cell, at q = (0, 0, 1/2), is 169 cm⁻¹, moving the atoms mostly along a, with 39% of its kinetic energy on V, 35% on Mg (35% on Mg3) and 26% on O (18% on O2).", "A separate calculation of its harmonic spectrum, by frozen waves, found no imaginary mode at its own wavevectors.", "The remaining notes are on the crystal's structure and ground state.", "The lowest calculated mixture of competing phases rests on the fitted energy of V, with which that metal's compounds are usually off by 0.1 eV for each of its atoms, and seldom by over 0.3. Alloys and other metal-rich compounds of V are left out in r²SCAN+U, and one of them might lower the mixture."]}, "run_times": {"this_property": ["Drawing of randomly displaced supercells: 3 s on 4 vCPUs (AMD EPYC).", "r²SCAN+U single point, 62 runs (spin-polarised): from 15 s (96 atoms, 4 k-points) to 70 s (120 atoms, 2×2×2 k-mesh) on 16 vCPUs (AMD EPYC), summing to 34 min.", "PBEsol+U single point (24 atoms, 48 k-points, spin-polarised): 7 s on 4 vCPUs (AMD EPYC).", "PBEsol+U single point (24 atoms, 196 k-points, spin-polarised): 15 s on 16 vCPUs (AMD EPYC).", "PBEsol+U relaxation (24 atoms, 48 k-points, spin-polarised, 4 steps): 10 s on 16 vCPUs (AMD EPYC).", "PBEsol+U single point with band energies, 2 runs (24 atoms, 196 k-points, spin-polarised): 10 s (bands at 18 k-points) and 20 s (bands at 97 k-points) on 16 vCPUs (AMD EPYC).", "PBEsol+U DFPT permittivity and Born charges with their ground state (24 atoms, 64 k-points, 64-point k-mesh for the field's response in a reduced basis, spin-polarised): 3.8 min on 16 vCPUs (AMD EPYC).", "phono3py and FourPhonon, phonon Boltzmann transport with three-phonon scattering and randomly sampled four-phonon processes, after a fit of force constants to given forces (12 atoms, 810 three-phonon q-points): 6.5 min on 16 vCPUs (AMD EPYC).", "Together these used 12 vCPU-hours."]}}